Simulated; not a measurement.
{"formula": "Gd2S3", "space_group": "Pnma", "property": "phonon spectrum", "method": {"name": "harmonic phonons by finite displacements in r²SCAN", "program": "The DFT code for the forces and phonopy 4.13 for the interpolation, with our own scripts for the force constants and sums", "known_error": "In our tests of r²SCAN on magnetic insulators, mostly with a U, the highest optical frequency at Γ, without any longitudinal shift, was typically 1% from the measured one and at worst 35% (17 crystals), and the entropy, which lacks the spins' part, up to 22% too low (4)."}, "notes": ["The force constants are from frozen waves at 12 distinct wavevectors, on a superlattice that is at least 14 Å across.", "The LO–TO splitting is from Born charges and ε∞ found by perturbation theory with PBEsol, on the crystal as relaxed in PBEsol, so the longitudinal modes and the highest frequency are less sure than the rest.", "The sums over the modes are given whether or not the crystal survives to each temperature, and leave out anharmonicity, thermal expansion and the spins' part.", "An instability between the calculated wavevectors could be missed, as could a weak one to a uniform strain.", "The Debye temperature is that of a Debye spectrum with the same mean frequency, and can lie far from the usual one, which rests on the sound waves.", "The dispersion's lines are in the reciprocal axes of the conventional cell, and run from Γ up to the wave that doubles the primitive cell. A point with * is interpolated, which is least sure for the lowest branches, and can make a real mode imaginary. At ζ = 0 the longitudinal modes have their shift for that direction.", "Wavevectors q are in the reciprocal axes of the conventional cell.", "The remaining notes are on the crystal's structure and ground state.", "r²SCAN can choose the wrong magnetic order, or give one to a crystal that really has none."], "structure": {"cell": {"a": 7.373, "b": 3.939, "c": 15.319}, "sites": [["Gd", "4c", 0.1412, 0.25, 0.2048], ["Gd", "4c", 0.2657, 0.25, 0.9572], ["S", "4c", 0.0107, 0.25, 0.3922], ["S", "4c", 0.1504, 0.25, 0.7813], ["S", "4c", 0.3754, 0.25, 0.5677]], "relaxed_in": "r²SCAN", "starting_structure": "a measured one from the Crystallography Open Database"}, "values": {"has_imaginary_modes": false, "highest_frequency_cm-1": 337, "optical_frequencies_at_gamma_cm-1": [44, 49, 54, 55, 67, 76, 77, 78, 79, 83, 83, 87, 91, 92, 99, 113, 114, 124, 141, 141, 143, 165, 179, 188, 189, 190, 193, 194, 197, 198, 200, 202, 202, 212, 216, 217, 220, 222, 226, 228, 228, 233, 235, 240, 240, 246, 250, 252, 255, 286, 290, 292, 300, 302, 321, 336, 337], "frequencies_at_zone_boundary_cm-1": {"q = (0, 0, 1/2)": [27, 27, 27, 27, 48, 48, 63, 63, 69, 69, 80, 80, 86, 86, 87, 87, 94, 94, 120, 120, 135, 135, 145, 145, 178, 178, 184, 184, 194, 194, 196, 196, 199, 199, 201, 201, 219, 219, 222, 222, 224, 224, 232, 232, 238, 238, 240, 240, 250, 250, 269, 269, 292, 292, 297, 297, 315, 315, 337, 337], "q = (1/2, 0, 0)": [47, 47, 55, 55, 60, 60, 68, 68, 72, 72, 74, 74, 83, 83, 92, 92, 102, 102, 115, 115, 123, 123, 136, 136, 161, 161, 171, 171, 192, 192, 196, 196, 199, 199, 208, 208, 217, 217, 225, 225, 228, 228, 232, 232, 244, 244, 244, 244, 252, 252, 258, 258, 277, 277, 299, 299, 330, 330, 334, 334], "q = (1/2, 0, 1/2)": [47, 47, 57, 57, 59, 59, 64, 64, 70, 70, 80, 80, 80, 80, 99, 99, 104, 104, 105, 105, 130, 130, 132, 132, 162, 162, 170, 170, 193, 193, 198, 198, 198, 198, 206, 206, 218, 218, 224, 224, 228, 228, 232, 232, 244, 244, 244, 244, 253, 253, 257, 257, 278, 278, 298, 298, 332, 332, 333, 333], "q = (0, 1/2, 0)": [71, 71, 81, 81, 83, 83, 83, 83, 88, 88, 92, 92, 98, 98, 101, 101, 112, 112, 136, 136, 142, 142, 156, 156, 169, 169, 183, 183, 189, 189, 194, 194, 205, 205, 210, 210, 211, 211, 220, 220, 230, 230, 237, 237, 252, 252, 254, 254, 264, 264, 273, 273, 286, 286, 304, 304, 307, 307, 309, 309], "q = (0, 1/2, 1/2)": [72, 72, 80, 80, 82, 82, 84, 84, 90, 90, 93, 93, 95, 95, 101, 101, 111, 111, 137, 137, 141, 141, 155, 155, 173, 173, 177, 177, 190, 190, 197, 197, 203, 203, 207, 207, 212, 212, 224, 224, 232, 232, 233, 233, 253, 253, 256, 256, 259, 259, 275, 275, 286, 286, 304, 304, 307, 307, 309, 309], "q = (1/2, 1/2, 0)": [75, 75, 75, 75, 79, 79, 79, 79, 91, 91, 91, 91, 96, 96, 96, 96, 128, 128, 128, 128, 149, 149, 149, 149, 181, 181, 181, 181, 194, 194, 194, 194, 205, 205, 205, 205, 221, 221, 221, 221, 231, 231, 231, 231, 247, 247, 247, 247, 269, 269, 269, 269, 295, 295, 295, 295, 309, 309, 309, 309], "q = (1/2, 1/2, 1/2)": [76, 76, 76, 76, 78, 78, 78, 78, 91, 91, 91, 91, 96, 96, 96, 96, 128, 128, 128, 128, 148, 148, 148, 148, 181, 181, 181, 181, 193, 193, 193, 193, 205, 205, 205, 205, 226, 226, 226, 226, 227, 227, 227, 227, 246, 246, 246, 246, 270, 270, 270, 270, 295, 295, 295, 295, 309, 309, 309, 309]}, "dispersion_cm-1": {"(ζ, 0, 0)": {"ζ = 0": [0, 0, 0, 44, 49, 54, 55, 68, 76, 77, 78, 79, 83, 83, 87, 91, 92, 99, 113, 115, 124, 141, 141, 143, 165, 188, 189, 190, 191, 194, 197, 197, 198, 202, 202, 212, 216, 217, 220, 222, 226, 228, 228, 233, 235, 240, 240, 246, 246, 250, 252, 262, 286, 290, 292, 302, 310, 322, 336, 337], "ζ = 1/4*": [28, 30, 42, 50, 56, 58, 60, 65, 73, 74, 79, 80, 81, 83, 86, 91, 102, 104, 108, 118, 119, 135, 140, 141, 165, 169, 173, 185, 193, 195, 195, 196, 199, 205, 208, 209, 211, 222, 224, 225, 227, 229, 230, 231, 236, 242, 243, 244, 250, 252, 258, 262, 279, 281, 296, 300, 320, 328, 335, 337], "ζ = 1/2": [47, 47, 55, 55, 60, 60, 68, 68, 72, 72, 74, 74, 83, 83, 92, 92, 102, 102, 115, 115, 123, 123, 136, 136, 161, 161, 171, 171, 192, 192, 196, 196, 199, 199, 208, 208, 217, 217, 225, 225, 228, 228, 232, 232, 244, 244, 244, 244, 252, 252, 258, 258, 277, 277, 299, 299, 330, 330, 334, 334]}, "(0, ζ, 0)": {"ζ = 0": [0, 0, 0, 44, 49, 54, 55, 67, 77, 77, 78, 79, 83, 83, 87, 91, 92, 99, 113, 114, 124, 141, 141, 143, 165, 179, 188, 189, 190, 193, 196, 197, 198, 200, 202, 212, 216, 217, 220, 222, 226, 228, 228, 230, 235, 240, 240, 246, 250, 252, 255, 286, 290, 292, 296, 300, 302, 321, 336, 337], "ζ = 1/4": [51, 54, 59, 65, 67, 73, 75, 78, 83, 91, 92, 93, 100, 100, 110, 114, 115, 116, 117, 118, 124, 125, 126, 129, 167, 172, 177, 182, 184, 186, 194, 198, 199, 204, 208, 211, 217, 219, 225, 225, 232, 232, 237, 240, 245, 246, 250, 251, 256, 257, 264, 281, 284, 286, 302, 303, 312, 313, 323, 324], "ζ = 1/2": [71, 71, 81, 81, 83, 83, 83, 83, 88, 88, 92, 92, 98, 98, 101, 101, 112, 112, 136, 136, 142, 142, 156, 156, 169, 169, 183, 183, 189, 189, 194, 194, 205, 205, 210, 210, 211, 211, 220, 220, 230, 230, 237, 237, 252, 252, 254, 254, 264, 264, 273, 273, 286, 286, 304, 304, 307, 307, 309, 309]}, "(0, 0, ζ)": {"ζ = 0": [0, 0, 0, 44, 49, 54, 55, 67, 76, 77, 78, 79, 83, 83, 87, 91, 92, 99, 114, 121, 124, 141, 141, 148, 175, 179, 189, 189, 190, 193, 194, 197, 198, 200, 202, 202, 216, 217, 220, 222, 226, 228, 228, 233, 235, 240, 240, 246, 248, 252, 255, 276, 290, 290, 292, 300, 302, 321, 336, 337], "ζ = 1/4*": [14, 14, 24, 39, 40, 58, 62, 63, 72, 74, 79, 80, 82, 85, 87, 87, 95, 97, 116, 121, 129, 140, 142, 147, 176, 179, 186, 186, 192, 195, 195, 197, 198, 200, 201, 202, 217, 219, 220, 222, 224, 227, 230, 233, 236, 240, 240, 243, 249, 251, 261, 277, 289, 291, 294, 300, 307, 320, 336, 337], "ζ = 1/2": [27, 27, 27, 27, 48, 48, 63, 63, 69, 69, 80, 80, 86, 86, 87, 87, 94, 94, 120, 120, 135, 135, 145, 145, 178, 178, 184, 184, 194, 194, 196, 196, 199, 199, 201, 201, 219, 219, 222, 222, 224, 224, 232, 232, 238, 238, 240, 240, 250, 250, 269, 269, 292, 292, 297, 297, 315, 315, 337, 337]}}, "density_of_states": {"bin_width_cm-1": 20, "percent_of_modes": [0, 1, 3, 10, 12, 6, 7, 2, 5, 8, 10, 10, 9, 4, 5, 5, 3]}, "mean_frequency_cm-1": 181, "mean_frequency_by_element_cm-1": {"Gd": 106, "S": 231}, "debye_temperature_of_the_mean_frequency_K": 347, "widest_gap_cm-1": 0, "zero_point_energy_meV_per_atom": 33.6, "vibrational_free_energy_meV_per_atom": {"50 K": 33, "100 K": 29, "200 K": 11, "298 K": -17, "600 K": -147, "1000 K": -379}, "vibrational_entropy_J_per_K_mol_atoms": {"50 K": 3.4, "100 K": 10.7, "200 K": 23.4, "298 K": 32.4, "600 K": 49.1, "1000 K": 61.7}, "isochoric_heat_capacity_J_per_K_mol_atoms": {"50 K": 6.7, "100 K": 14.8, "200 K": 21.3, "298 K": 23.2, "600 K": 24.5, "1000 K": 24.8}, "isochoric_specific_heat_at_298_K_J_per_g_K": 0.282, "mean_on_site_force_constant_N_per_m": {"Gd": 124, "S": 106}, "rms_displacement_along_one_axis_at_298_K_Å": {"Gd": 0.083, "S": 0.086}, "rms_displacement_along_one_axis_at_0_K_Å": {"Gd": 0.035, "S": 0.05}, "rms_displacement_by_axis_at_298_K_Å": {"Gd": {"a": 0.087, "b": 0.075, "c": 0.086}, "S": {"a": 0.087, "b": 0.085, "c": 0.086}}}, "ground_state": {"method": "r²SCAN", "program": "dft", "energy_above_hull_meV_per_atom": 0, "magnetic_order": "antiferromagnetic"}, "notes_on_the_results": {"notes": ["The optical frequencies at Γ are without the shift of the longitudinal modes, which takes none above the highest.", "The zone's boundary is listed only where a wave doubles the cell. The softest mode there has 80% of its kinetic energy on Gd and 20% on S, and moves the atoms mostly along a. Gd moves furthest.", "The spectrum has no gap wider than 6 cm⁻¹.", "The forces are those of its calculated antiferromagnetic order at 0 K.", "The remaining notes are on the crystal's structure and ground state.", "At its size, the gap in r²SCAN is typically 20 to 40% too narrow, by our tests, and can be under half the real one."]}, "run_times": {"this_property": ["r²SCAN single point, 115 runs (spin-polarised): from 38 s (20 atoms, 64 k-points) to 10 min (80 atoms, 16 k-points) on 16 vCPUs, summing to 5.5 h.", "PBEsol single point (20 atoms, 24 k-points, spin-polarised): 27 s on 4 vCPUs (AMD EPYC).", "PBEsol single point, 2 runs (20 atoms, 96 k-points, spin-polarised): 21 to 22 s each on 16 vCPUs (AMD EPYC).", "PBEsol relaxation (20 atoms, 40 k-points, spin-polarised, 6 steps): 31 s on 16 vCPUs (AMD EPYC).", "PBEsol single point with band energies, 2 runs (20 atoms, 96 k-points, spin-polarised): 23 s (bands at 8 k-points) and 47 s (bands at 84 k-points) on 16 vCPUs (AMD EPYC).", "PBEsol DFPT permittivity and Born charges with their ground state (20 atoms, 96 k-points, further k-points of its own for the field's response, spin-polarised): 3.7 min on 16 vCPUs (AMD EPYC).", "phonopy, phonon spectrum and thermal properties from given force constants (20 atoms): 5 s on 4 vCPUs (AMD EPYC).", "phonopy, phonon density of states from given force constants (20 atoms): 2 s on 4 vCPUs (AMD EPYC).", "phonopy, phonon dispersion from given force constants (20 atoms): 2 s on 4 vCPUs (AMD EPYC).", "Together these used 90 vCPU-hours."]}}